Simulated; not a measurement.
{"formula": "C17H18N4S", "space_group": "P-1", "property": "refractive index and optical absorption", "method": {"name": "r²SCAN+rVV10 by independent particles, moved to HSE06's gap, without excitons, local fields, phonons or spin–orbit coupling", "program": "dft", "known_error": "In our tests on three crystals of molecules or rare-gas atoms the refractive index was 6 to 9% too high, partly because their relaxed cells are denser than the measured ones."}, "notes": ["Local fields, which are strong in a molecule or a molecular ion, would lower the index most along its bonds, and can halve the birefringence.", "The onsets rest on HSE06's gap, which is too narrow in such crystals, and leave out excitons, which lower a real edge and so take back much of that error, or reverse it. In our two tests, that gap lay 0.3 and 0.4 eV above the measured edge of absorption.", "Coordinates of k are in the reciprocal axes of the conventional cell.", "The remaining notes are on the crystal's structure and ground state.", "In a crystal of molecules, the gap in r²SCAN+rVV10 was typically 35 to 45% narrower than by G₀W₀ in our tests."], "structure": {"cell": {"a": 7.233, "b": 8.432, "c": 12.941, "alpha": 78.06, "beta": 80.36, "gamma": 88.03}, "sites": [["C", "2i", 0.0014, 0.4674, 0.1646], ["C", "2i", 0.0275, 0.4153, 0.3516], ["C", "2i", 0.0217, 0.4823, 0.7384], ["C", "2i", 0.0751, 0.3143, 0.158], ["C", "2i", 0.1018, 0.2612, 0.3461], ["C", "2i", 0.1288, 0.2131, 0.5443], ["C", "2i", 0.125, 0.2121, 0.2473], ["C", "2i", 0.1588, 0.1547, 0.441], ["C", "2i", 0.26, 0.9751, 0.0146], ["C", "2i", 0.2691, 0.8075, 0.0437], ["C", "2i", 0.3099, 0.0509, 0.9077], ["C", "2i", 0.3242, 0.7156, 0.9661], ["C", "2i", 0.3668, 0.9601, 0.8302], ["C", "2i", 0.3718, 0.7902, 0.8581], ["C", "2i", 0.3699, 0.7723, 0.5024], ["C", "2i", 0.4165, 0.6944, 0.7741], ["C", "2i", 0.4835, 0.5233, 0.7974], ["H", "2i", -0.0087, 0.5433, 0.5736], ["H", "2i", -0.0172, 0.2498, 0.5642], ["H", "2i", 0.0375, 0.4529, 0.9057], ["H", "2i", 0.0779, 0.363, 0.7324], ["H", "2i", 0.0907, 0.2742, 0.0825], ["H", "2i", 0.1587, 0.1226, 0.6128], ["H", "2i", 0.1837, 0.0932, 0.243], ["H", "2i", 0.2183, 0.3183, 0.5374], ["H", "2i", 0.2189, 0.0457, 0.0756], ["H", "2i", 0.2336, 0.7479, 0.1271], ["H", "2i", 0.2849, 0.9478, 0.5822], ["H", "2i", 0.3091, 0.1822, 0.8847], ["H", "2i", 0.3242, 0.5846, 0.9902], ["H", "2i", 0.3717, 0.4852, 0.2426], ["H", "2i", 0.4124, 0.0202, 0.7477], ["H", "2i", 0.3987, 0.4443, 0.7669], ["H", "2i", 0.4733, 0.5774, 0.5992], ["H", "2i", 0.4803, 0.4764, 0.8824], ["N", "2i", 0.2344, 0.0187, 0.4252], ["N", "2i", 0.2933, 0.919, 0.5087], ["N", "2i", 0.3888, 0.7688, 0.6803], ["N", "2i", 0.4228, 0.6936, 0.596], ["S", "2i", 0.3968, 0.6903, 0.3934]], "relaxed_in": "r²SCAN+rVV10", "starting_structure": "a measured one from the Crystallography Open Database"}, "values": {"refractive_index_at_long_wavelengths": 1.9, "electronic_permittivity": 3.62, "refractive_index_at_589_nm": 2.02, "refractive_index_at_589_nm_by_polarisation": {"at 23° from a": 1.58, "at 23° from b": 2.15, "at 21° from c": 2.26}, "birefringence_at_long_wavelengths": 0.524, "birefringence_at_589_nm": 0.674, "abbe_number": 8.6, "onset_of_direct_absorption_at_1_per_μm_eV": 3.27, "onset_above_band_gap_eV": 0.05, "onset_of_direct_absorption_at_10_per_μm_eV": 3.34, "direct_absorption_at_589_nm_per_μm": 0, "efficiency_of_an_ideal_solar_cell_0.5_μm_thick_by_direct_absorption_percent": 2.4}, "ground_state": {"method": "r²SCAN+rVV10", "program": "dft", "energy_above_hull_meV_per_atom": 217, "magnetic_order": "none"}, "notes_on_the_results": {"notes": ["Every transition is moved up by 0.73 eV, which makes the least direct gap 3.27 eV, as in HSE06. The band gap in HSE06 is 3.22 eV, and without phonons nothing is absorbed between the two.", "The transition across r²SCAN+rVV10's least direct gap, at a point near k = (−0.24, 0.37, 0.46), is weak: its Kane energy 2|p|²/m is 0.24 eV, as a mean over polarisations. The first transition at that point whose mean Kane energy is 1 eV or more lies 0.11 eV higher. But absorption is strong just above that gap, so the transition across the least direct gap doesn't describe the edge.", "Some polarisation reaches 1 per μm at 3.27 eV, and at 3.53 eV all of them do, a spread of 0.26 eV. The first polarisation lies at 25° from b and the last at 24° from a, 82° apart.", "Up to 10 eV, the mean ε₂, smoothed by 0.1 eV, has peaks of 6.2 at 3.6 eV, 2.2 at 5.4 eV, 3.2 at 6.2 eV and 1.4 at 7.4 eV.", "The remaining notes are on the crystal's structure and ground state.", "Its volume ends 8% smaller than in the measured structure from which it began. The calculation leaves out thermal and zero-point expansion."]}, "run_times": {"this_property": ["HSE06 single point with band energies (80 atoms, 12 k-points, bands at 8 k-points): 39 s on 32 vCPUs (Intel Xeon).", "r²SCAN+rVV10 single point with independent-particle optics (80 atoms, 24 k-points, 300 bands, k·p interpolation between the k-points): 2.3 min on 16 vCPUs (Intel Xeon).", "r²SCAN+rVV10 single point with independent-particle optics (80 atoms, 24 k-points, 1 k-point for the optics, 110 empty bands): 55 s on 16 vCPUs (Intel Xeon).", "Together these used 72 vCPU-minutes."]}}